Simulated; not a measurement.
{"formula": "Ti2Cu3", "space_group": "P4/nmm", "property": "phonon-limited electrical resistivity", "method": {"name": "An attempt at harmonic phonons and their coupling to each spin's electrons by linear response in PBEsol, without spin–orbit coupling", "program": "dft", "known_error": "It leaves out magnons and disorder of the spins, and in our tests it gave 0.24 to 0.79 times the measured resistivities of seven magnets that are ordered at 300 K, and Fe's current a polarisation of 21%, against 77% measured in a film (arXiv:2412.20531)."}, "notes": ["It's in PBEsol since we don't run r²SCAN's linear response on magnets.", "The remaining notes are on the crystal's structure and ground state.", "r²SCAN can give a metal moments that are too large, or that the real one lacks, and can choose the wrong order."], "caution": "The crystal's structure or ground state is in some doubt; see the notes after the results.", "values": {"resistivity_300K_microohm_cm": null}, "structure": {"origin_choice": 2, "cell": {"a": 3.119, "c": 13.921}, "sites": [["Ti", "2c", 0.25, 0.25, 0.0609], ["Ti", "2c", 0.25, 0.25, 0.6459], ["Cu", "2c", 0.25, 0.25, 0.2549], ["Cu", "2c", 0.25, 0.25, 0.4556], ["Cu", "2c", 0.25, 0.25, 0.8357]], "relaxed_in": "r²SCAN", "starting_structure": "a measured one from the Crystallography Open Database"}, "ground_state": {"method": "r²SCAN", "program": "dft", "energy_above_hull_meV_per_atom": 2, "magnetic_order": "antiferromagnetic"}, "notes_on_the_results": {"notes": ["No value is given. Its moments change by 22% with the smearing and k-points of the linear response, so they are too fragile for it. For the linear response, the crystal was first relaxed again in PBEsol, where its volume is 1.8% smaller. The moments within its atoms' spheres are 36% below the ground state's.", "The remaining notes are on the crystal's structure and ground state.", "Learned potentials relaxed some other structures of this formula and put them higher, and DFT didn't calculate them, so one may still be lower."]}, "run_times": {"this_property": ["PBEsol single point (20 atoms, 50 k-points, spin-polarised): 15 s on 4 vCPUs (AMD EPYC).", "PBEsol single point (20 atoms, 324 k-points, spin-polarised): 19 s on 16 vCPUs (AMD EPYC).", "PBEsol relaxation (20 atoms, 144 k-points, spin-polarised, 5 steps): 23 s on 16 vCPUs (AMD EPYC).", "PBEsol DFPT electron–phonon coupling with its ground state and Boltzmann resistivity, stopped early after an imaginary phonon (20 atoms, 432 k-points, 16-point q-mesh, spin-polarised): 15 h on 60 vCPUs (Intel Xeon).", "Together these used 879 vCPU-hours."]}}